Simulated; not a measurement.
{"formula": "Ba3Pd4Bi2Sb2", "space_group": "P-3m1", "property": "relaxed structure and formation energy", "method": {"name": "r²SCAN+rVV10", "program": "our DFT code"}, "notes": ["A learned potential took the relaxation's first steps, and DFT finished it. No distortion of lower symmetry was looked for, except any that an order of spins or orbitals brings, so the crystal may be unstable against one.", "The values with spin–orbit coupling rest on a further run, with no atom moved. All the others leave it out. In our tests on six compounds, our DFT code and VASP differed by 0.01 eV per atom on average in the coupling's effect on the formation energy.", "The hull is built from a list of measured and predicted phases of these elements, in the same method. Most of those were relaxed by a learned potential and then loosely by DFT, which in a few left the potential's cell as it was.", "In our tests the cohesive energies of 22 transition metals missed by 0.4 eV per atom on average, and a compound carries its elements' errors in proportion.", "Without spin–orbit coupling, which lowers free atoms of Tl, Pb, Bi and Po, the cohesive energy is too high.", "The states at the Fermi level are averaged over about 0.1 eV.", "A label such as Ba1 counts that element's sites, in the structure's order.", "Our list of phases has no other structure of this formula, so none was compared."], "structure": {"cell": {"a": 4.607, "c": 17.605}, "sites": [["Ba", "1a", 0, 0, 0], ["Ba", "2c", 0, 0, 0.267], ["Pd", "2d", "1/3", "2/3", 0.1375], ["Pd", "2d", "1/3", "2/3", 0.5576], ["Bi", "2d", "1/3", "2/3", 0.4074], ["Sb", "2d", "1/3", "2/3", 0.8624]], "relaxed_in": "r²SCAN+rVV10", "before_relaxation": {"source": "a calculated one from the Alexandria database", "space_group": "P-3m1", "cell": {"a": 4.684, "c": 17.728}, "sites": [["Ba", "1a", 0, 0, 0], ["Ba", "2c", 0, 0, 0.2679], ["Pd", "2d", "1/3", "2/3", 0.1376], ["Pd", "2d", "1/3", "2/3", 0.5624], ["Bi", "2d", "1/3", "2/3", 0.411], ["Sb", "2d", "1/3", "2/3", 0.8619]]}}, "values": {"formation_energy_eV_per_atom": -0.782, "energy_above_hull_meV_per_atom": 95, "cohesive_energy_eV_per_atom": 3.98, "band_gap_eV": 0.0, "states_at_fermi_level_per_eV_per_atom": 0.46, "unenhanced_sommerfeld_coefficient_mJ_per_K2_per_mol_of_atoms": 1.08, "density_g_per_cm3": 7.69, "volume_Å3_per_atom": 29.41, "magnetic_order": "none", "formation_energy_with_spin_orbit_eV_per_atom": -0.765, "band_gap_with_spin_orbit_eV": 0.0, "states_at_fermi_level_with_spin_orbit_per_eV_per_atom": 0.51, "dimensions_of_bonding": 3, "is_polar": false, "nearest_neighbours_Å": {"Pd–Bi": 2.64, "Pd–Sb": 2.66, "Ba–Pd": 3.5, "Ba–Sb": 3.5}, "neighbours": {"Ba1": "6 Pd at 3.60 Å and 6 Sb at 3.60 Å", "Ba2": "3 Sb at 3.50 Å, 6 Pd (3 at 3.50 and 3 at 4.07 Å) and 3 Bi at 3.63 Å", "Pd1": "3 Sb at 2.66 Å and 6 Ba (3 at 3.50 and 3 at 3.60 Å)", "Pd2": "4 Bi (1 at 2.64 and 3 at 2.73 Å), 3 Pd at 3.35 Å and 3 Ba at 4.07 Å", "Bi": "4 Pd (1 at 2.64 and 3 at 2.73 Å) and 3 Ba at 3.63 Å", "Sb": "3 Pd at 2.66 Å and 6 Ba (3 at 3.50 and 3 at 3.60 Å)"}, "lowest_mixture_of_other_formulas": [{"formula": "BaPdSb", "space_group": "P-6m2", "share_of_atoms": 0.545, "formation_energy_eV_per_atom": -1.019, "structure_is_by_analogy": true}, {"formula": "BaPd2Bi2", "space_group": "P2_1/m", "share_of_atoms": 0.455, "formation_energy_eV_per_atom": -0.706, "structure_is_from": "the Materials Project"}], "energy_above_that_mixture_meV_per_atom": 95}, "notes_on_the_results": {"notes": ["The formation energy is relative to bcc Ba, fcc Pd (ferromagnetic in r²SCAN+rVV10, unlike the real metal; the moments lower that metal by about 10 meV per Pd atom), rhombohedral Bi and rhombohedral Sb.", "No lower state came from starting with parallel or opposed spins."], "on_the_method": {"known_error": "On compounds with a large volume per atom in our tests, it missed measured formation enthalpies by 0.06 eV per atom and volumes by 1.7% on average. Its competing phases and elements may have used any of our builds. Put on one zero, their energies agreed within 0.13 meV per atom in nine of ten, but about one magnetic run in fifty ended in another state."}}, "run_times": {"relaxation_and_ground_state": ["The learned potential PET-MAD, first guess at the structure, which DFT may not use (11 atoms): 11 s on 4 vCPUs (AMD EPYC).", "Our DFT code, r²SCAN+rVV10 single point, 2 runs (11 atoms): 19 s (144 k-points, light settings) and 27 s (36 k-points, spin-polarised) on 4 vCPUs (Intel Xeon).", "Our DFT code, r²SCAN+rVV10 single point, 9 runs: from 10 s (11 atoms, 144 k-points, spin-polarised, light settings) to 40 s (22 atoms, 72 k-points, spin-polarised, light settings) on 16 vCPUs (Intel Xeon), summing to 2.6 min.", "Our DFT code, r²SCAN+rVV10 relaxation (11 atoms, 144 k-points, 5 steps): 22 s on 16 vCPUs (Intel Xeon).", "Our DFT code, r²SCAN+rVV10 single point with band energies (11 atoms, 225 k-points, bands at 95 k-points): 20 s on 16 vCPUs (Intel Xeon).", "Our DFT code, r²SCAN+rVV10 single point with density of states (11 atoms, 98 k-points, 784-point k-mesh for the density of states): 18 s on 16 vCPUs (Intel Xeon).", "Our DFT code, r²SCAN+rVV10+SOC single point with density of states (11 atoms, 98 k-points, 784-point k-mesh for the density of states): 24 s on 16 vCPUs (AMD EPYC).", "Together these used 69 vCPU-minutes."]}}